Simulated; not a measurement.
{"formula": "YScMgAl", "space_group": "F-43m", "property": "plasma frequency and Fermi velocity", "method": {"name": "r²SCAN", "program": "The DFT code and BoltzTraP2 26.3.1", "known_error": "In our tests on 28 metals, its plasma frequencies missed the measured ones by 13% in the median and were mostly too high, most of all in the magnets Fe and FeSn, at 1.7 and 2.6 times the measured."}, "notes": ["BoltzTraP2 interpolated the bands from 195 irreducible k-points. The sums over the Fermi surface are at 300 K, without spin–orbit coupling. The plasma frequency is Drude's, unscreened. All electrons are taken to have one mean free path λ, which isn't calculated. Correlations that make electrons heavier are left out."], "structure": {"cell": {"a": 7.151}, "sites": [["Y", "4a", 0, 0, 0], ["Sc", "4b", 0.5, 0.5, 0.5], ["Mg", "4c", 0.25, 0.25, 0.25], ["Al", "4d", 0.75, 0.75, 0.75]], "relaxed_in": "r²SCAN", "starting_structure": "a calculated one from the Alexandria database"}, "values": {"plasma_frequency_eV": 3.14, "rms_fermi_velocity_1e5_m_per_s": 3.8, "resistivity_times_mean_free_path_1e-16_ohm_m2": 19.6}, "ground_state": {"method": "r²SCAN", "program": "dft", "energy_above_hull_meV_per_atom": 15, "magnetic_order": "none"}, "notes_on_the_results": {"notes": ["On their own k-mesh, these sums have 0.60 states per eV and atom at the Fermi level."]}, "run_times": {"this_property": ["r²SCAN single point with band energies, 5 runs (4 atoms, 8×8×8 k-mesh): from 4 s (bands at 35 k-points) to 15 s (bands at 320 k-points) on 4 vCPUs (AMD EPYC), summing to 45 s.", "BoltzTraP2, band interpolation and Boltzmann transport, 3 runs (4 atoms, 3 bands): from 3 s (84 irreducible k-points) to 4 s (195 irreducible k-points) on 4 vCPUs (AMD EPYC), summing to 11 s.", "Together these used 3.7 vCPU-minutes."]}}